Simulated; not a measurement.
{"material": "amorphous SiO₂/largely crystalline HfO₂ with an oxide layer of 50% Tb and 50% Ti", "family": "dipole layers between amorphous silica and largely crystalline hafnia", "design": {"dopant": "Tb", "codopant": "Ti", "share": 50}, "added_cations_1e14_per_cm2": {"Tb": 3.63, "Ti": 3.63}, "method": "Learned potentials made this structure. NEP89 quenched the two films, and PET-MAD relaxed them, and then, with every mass set to 25 u, melted the middle of the stack at 5000 K, held it at 3200 K for 4.5 ps, cooled it to 1400 K in 9 ps and then to 100 K, and relaxed it. r²SCAN in our DFT code at 500 eV (PAW, Γ point, dipole correction) then relaxed it for up to 12 steps, towards 0.12 eV/Å. Atoms tagged 0 stayed where the potentials put them, and those tagged 2 moved as one body. The undoped stacks' and crystalline oxides' values were calculated beforehand in our DFT code, with the same PAW files. A threshold shift is the vacuum step of a blank, which is the same stack with a layer of HfO₂, less this stack's. The learned potential is poor for open 4f shells, so it melted Y in place of Tb, and only the DFT relaxation tells the two apart. There Tb is trivalent, with its 4f electrons held in the core, so their levels are left out of the gap.", "check_against_measurements": "This method missed its check: for six elements, differences between mean shifts were 0.32 V off, where 0.25 was allowed and predicting no change gives 0.44. That supports a large change's direction, and not its size. The other quantities are unchecked. No measured shift was compared for Tb. Measured with Ti alone, in other stacks: about +0.25 V for 1 nm of its oxide (Maeng et al., Applied Physics Letters 96, 082905, 2010).", "limits": "There is no silicon channel, gate metal or fixed charge, and the layer was put at the interface by hand. The potentials have no explicit long-range electrostatics. PET-MAD's energies favour large dipoles more than r²SCAN's do, so it probably exaggerates differences between layers. The slab's free faces can set its gap. The melt's height is fixed by an assumed volume for each oxide, which the added thickness mostly repeats.", "note": "This is one small glass. Its step scatters from glass to glass by 0.6 to 1.2 V, depending on the layer, so only the mean of many is a prediction. A state's shares are as our DFT code divides it among the atoms, and another division would give other shares.", "caution": "Some of these results are doubtful; see the notes after them.", "zero_of_the_shifts": "The blank only adds HfO₂ to HfO₂, which should shift nothing, yet its vacuum step lies 0.26 ± 0.05 V from that of the stack with no layer, for an unknown cause. So the zero of these shifts is unsure by about that much, and those from the blank were mostly more negative than the measured ones. This layer's mean shift is negative from the blank and positive from the stack with no layer, so the calculation doesn't show which way it moves a threshold.", "threshold_shift_of_all_cells_V": {"mean": -0.234, "standard_error": 0.068, "cells": 128, "mean_from_the_stack_with_no_layer": 0.031}, "r2SCAN": {"vacuum_step_hafnia_less_silica_eV": -1.677, "slab_gap_eV": 3.3, "highest_filled_state_shares": {"Si": 0.0, "O": 0.95, "Hf": 0.04, "Tb": 0.0, "Ti": 0.0}, "lowest_empty_state_shares": {"Si": 0.0, "O": 0.19, "Hf": 0.03, "Tb": 0.01, "Ti": 0.77}, "threshold_shift_V": 0.076, "largest_force_left_eV_per_angstrom": 0.293, "dopants": {"Tb": {"effective_coordination_number": 5.25, "oxygen_bond_angstrom": 2.267, "share_of_its_oxygens_on_Si": 0.2, "share_of_its_oxygens_on_Hf": 0.7}, "Ti": {"effective_coordination_number": 4.22, "oxygen_bond_angstrom": 1.885, "share_of_its_oxygens_on_Si": 0.33, "share_of_its_oxygens_on_Hf": 0.61}}, "Si_O_Si_bridges": 43, "oxygens_on_one_Si": 10, "O_O_bonds": 0}, "structure_from_the_learned_potentials": {"cell_angstrom": [10.5, 10.5, 29.0], "elements": "Si Si Si Si O Si O O O O O O O O Si O Si O O O O Si Si O Si O Si Si O Si O Si O O Si O O Si Si O Si O O O Si O Si O O O O O O O O Si O O O Si O O O O O O Si O O O Si O O O O Hf Hf Hf O O Hf O Hf O Hf O O Hf O O Hf Hf O O Hf Hf O O Hf Hf O O O O Hf O O Hf O Hf O O Hf O O O O O O O Hf O O O O Hf Hf O O O O O Hf Hf O O O O O O O O Hf Hf Tb Ti O O O Tb O Ti O O Tb Tb O O O O Ti O Ti O O O", "tags": "1011010101001010100110011001000000101001000111001101111100101101010111101222222221111221111221211111112211122121212122121112112122111222121222221111111111111111111111", "positions_angstrom": [[8.111, 7.966, 15.982], [0.029, 0.477, 6.257], [5.34, 1.164, 11.096], [1.29, 1.216, 9.916], [0.359, 4.674, 5.618], [9.422, 2.663, 10.9], [9.82, 3.483, 7.64], [9.18, 1.211, 11.567], [0.684, 6.24, 7.827], [6.749, 0.477, 11.674], [0.181, 1.954, 5.605], [3.672, 9.9, 7.909], [10.01, 7.59, 10.054], [10.15, 7.222, 5.628], [4.598, 3.865, 9.567], [7.643, 7.976, 5.706], [10.308, 6.205, 9.205], [6.54, 6.491, 7.505], [8.519, 3.264, 5.337], [5.013, 0.12, 9.911], [0.968, 8.599, 11.992], [5.299, 6.483, 8.516], [2.772, 0.63, 7.307], [1.283, 6.769, 14.134], [8.23, 10.471, 11.211], [7.267, 3.893, 7.559], [9.726, 9.904, 8.778], [2.103, 5.144, 11.076], [4.418, 3.445, 8.008], [9.18, 8.419, 6.133], [9.658, 9.838, 5.457], [4.358, 3.107, 6.438], [4.987, 6.878, 5.426], [2.139, 1.494, 8.536], [10.157, 6.571, 14.097], [1.559, 10.446, 6.465], [3.278, 8.576, 13.242], [0.732, 6.16, 6.197], [6.57, 6.749, 5.916], [5.133, 7.987, 9.165], [3.713, 6.039, 6.089], [9.44, 8.628, 7.752], [3.912, 6.239, 7.692], [5.316, 2.666, 10.433], [4.224, 9.331, 9.35], [2.706, 6.627, 11.417], [8.556, 4.02, 8.514], [9.779, 0.637, 7.701], [4.423, 1.152, 12.432], [1.381, 3.694, 16.118], [2.232, 6.563, 5.696], [0.289, 2.488, 10.06], [5.459, 5.27, 9.589], [8.822, 9.148, 11.948], [8.302, 3.125, 9.822], [9.988, 8.054, 11.625], [7.074, 5.351, 5.266], [8.817, 5.601, 8.837], [9.334, 3.696, 12.123], [9.993, 3.36, 6.028], [0.724, 5.328, 10.224], [2.082, 1.212, 11.324], [3.708, 4.437, 5.74], [0.529, 10.24, 9.701], [3.584, 1.677, 6.349], [1.854, 4.408, 12.482], [7.146, 3.866, 5.934], [3.161, 4.237, 10.231], [3.132, 9.0, 10.514], [8.355, 10.109, 9.636], [2.534, 8.201, 11.798], [5.812, 2.971, 5.704], [8.465, 2.1, 14.464], [0.739, 6.577, 23.681], [7.742, 6.577, 23.674], [4.242, 10.458, 22.204], [5.991, 2.622, 23.304], [7.742, 10.46, 22.205], [5.992, 4.093, 21.911], [9.494, 6.622, 21.718], [9.491, 2.622, 23.311], [2.902, 0.372, 17.682], [9.431, 6.648, 19.462], [0.614, 2.636, 19.373], [4.286, 4.155, 18.523], [5.993, 6.621, 21.718], [9.492, 4.093, 21.92], [7.621, 9.38, 18.398], [1.545, 8.383, 16.181], [4.263, 5.761, 20.033], [9.418, 1.449, 19.503], [7.742, 5.208, 22.201], [7.738, 3.77, 23.731], [0.714, 5.43, 20.071], [0.742, 5.21, 22.207], [1.983, 4.77, 14.502], [7.781, 2.696, 19.91], [5.72, 8.293, 18.431], [3.341, 2.205, 16.062], [2.605, 1.45, 19.606], [4.24, 2.798, 20.038], [5.107, 1.328, 15.594], [2.488, 1.373, 21.721], [2.49, 9.346, 21.92], [7.746, 4.009, 18.255], [0.949, 0.199, 19.999], [2.736, 0.743, 14.48], [0.74, 10.46, 22.207], [5.993, 1.37, 21.721], [6.151, 6.761, 19.633], [2.488, 6.624, 21.723], [9.458, 10.318, 18.252], [4.242, 5.209, 22.202], [7.285, 3.977, 16.231], [4.243, 6.575, 23.677], [7.849, 7.947, 19.909], [9.491, 9.344, 21.915], [4.242, 3.768, 23.729], [4.177, 8.939, 15.994], [5.992, 9.342, 21.914], [5.976, 1.534, 19.663], [3.277, 3.197, 14.203], [7.72, 5.401, 19.975], [0.741, 1.328, 23.682], [8.857, 2.362, 17.7], [0.902, 4.11, 18.071], [2.491, 2.622, 23.307], [0.56, 7.805, 19.241], [7.74, 9.019, 23.732], [0.738, 9.02, 23.732], [6.027, 0.238, 18.0], [3.097, 8.39, 18.665], [2.313, 6.768, 19.624], [2.49, 7.872, 23.308], [4.242, 9.017, 23.731], [0.742, 3.77, 23.734], [3.454, 6.1, 15.161], [7.742, 1.327, 23.681], [2.495, 5.393, 18.183], [4.241, 1.326, 23.676], [2.492, 4.095, 21.918], [9.491, 1.373, 21.724], [5.992, 7.871, 23.304], [9.49, 7.871, 23.304], [1.007, 9.497, 17.987], [2.732, 7.827, 15.069], [8.536, 7.597, 17.562], [9.644, 6.791, 12.578], [9.584, 5.08, 18.08], [4.663, 10.277, 14.154], [5.95, 5.488, 18.044], [4.332, 9.49, 17.797], [7.714, 9.55, 16.215], [5.953, 2.878, 18.171], [7.255, 1.695, 16.2], [5.747, 5.414, 15.806], [4.244, 0.208, 20.031], [2.731, 2.806, 18.052], [0.746, 2.313, 13.667], [6.864, 7.163, 15.39], [2.428, 1.881, 13.058], [4.288, 3.908, 16.482], [9.667, 3.187, 13.838], [10.152, 4.974, 14.484], [9.426, 7.608, 15.076], [7.65, 0.172, 20.065]]}, "structure_after_r2SCAN": {"cell_angstrom": [10.5, 10.5, 29.0], "elements": "Si Si Si Si O Si O O O O O O O O Si O Si O O O O Si Si O Si O Si Si O Si O Si O O Si O O Si Si O Si O O O Si O Si O O O O O O O O Si O O O Si O O O O O O Si O O O Si O O O O Hf Hf Hf O O Hf O Hf O Hf O O Hf O O Hf Hf O O Hf Hf O O Hf Hf O O O O Hf O O Hf O Hf O O Hf O O O O O O O Hf O O O O Hf Hf O O O O O Hf Hf O O O O O O O O Hf Hf Tb Ti O O O Tb O Ti O O Tb Tb O O O O Ti O Ti O O O", "tags": "1011010101001010100110011001000000101001000111001101111100101101010111101222222221111221111221211111112211122121212122121112112122111222121222221111111111111111111111", "positions_angstrom": [[8.749, 7.699, 15.724], [0.029, 0.477, 6.257], [5.443, 1.121, 10.978], [1.285, 1.199, 9.909], [0.359, 4.674, 5.618], [9.452, 2.666, 10.982], [9.82, 3.483, 7.64], [9.163, 1.162, 11.48], [0.684, 6.24, 7.827], [6.767, 0.311, 11.7], [0.181, 1.954, 5.605], [3.672, 9.9, 7.909], [10.1, 7.574, 10.038], [10.15, 7.222, 5.628], [4.67, 3.846, 9.54], [7.643, 7.976, 5.706], [10.316, 6.178, 9.194], [6.54, 6.491, 7.505], [8.519, 3.264, 5.337], [5.186, 0.113, 9.757], [1.129, 8.575, 11.961], [5.299, 6.483, 8.516], [2.772, 0.63, 7.307], [1.798, 6.574, 13.818], [8.287, 10.369, 11.218], [7.267, 3.893, 7.559], [9.726, 9.904, 8.778], [2.148, 5.084, 10.91], [4.418, 3.445, 8.008], [9.18, 8.419, 6.133], [9.658, 9.838, 5.457], [4.358, 3.107, 6.438], [4.987, 6.878, 5.426], [2.139, 1.494, 8.536], [10.673, 6.451, 13.943], [1.559, 10.446, 6.465], [3.589, 8.375, 13.022], [0.732, 6.16, 6.197], [6.57, 6.749, 5.916], [5.188, 7.985, 9.148], [3.713, 6.039, 6.089], [9.44, 8.628, 7.752], [3.912, 6.239, 7.692], [5.442, 2.652, 10.382], [4.305, 9.34, 9.296], [2.76, 6.587, 11.128], [8.556, 4.02, 8.514], [9.779, 0.637, 7.701], [4.457, 1.051, 12.235], [2.022, 3.422, 15.95], [2.232, 6.563, 5.696], [0.317, 2.484, 10.129], [5.495, 5.269, 9.588], [8.951, 9.075, 11.961], [8.366, 3.211, 9.897], [10.147, 8.007, 11.611], [7.074, 5.351, 5.266], [8.817, 5.601, 8.837], [9.365, 3.546, 12.337], [9.993, 3.36, 6.028], [0.712, 5.232, 10.163], [2.083, 1.092, 11.299], [3.708, 4.437, 5.74], [0.525, 10.229, 9.69], [3.584, 1.677, 6.349], [1.992, 4.304, 12.289], [7.146, 3.866, 5.934], [3.198, 4.164, 10.098], [3.226, 9.047, 10.463], [8.352, 10.021, 9.64], [2.668, 8.116, 11.67], [5.812, 2.971, 5.704], [8.958, 1.459, 14.188], [1.5, 6.219, 23.305], [8.504, 6.218, 23.298], [5.003, 10.1, 21.827], [6.752, 2.264, 22.928], [8.503, 10.102, 21.829], [6.753, 3.735, 21.535], [10.255, 6.263, 21.342], [10.252, 2.264, 22.934], [3.558, 0.047, 17.377], [10.154, 6.323, 19.117], [1.339, 2.275, 19.07], [5.05, 3.848, 18.12], [6.754, 6.262, 21.342], [10.253, 3.735, 21.544], [8.29, 9.032, 18.143], [2.241, 7.656, 16.122], [5.058, 5.415, 19.645], [10.155, 1.088, 19.122], [8.503, 4.85, 21.825], [8.499, 3.412, 23.355], [1.477, 5.08, 19.7], [1.503, 4.852, 21.83], [2.273, 4.514, 14.244], [8.535, 2.386, 19.507], [6.408, 7.948, 18.118], [3.849, 2.002, 15.745], [3.331, 1.087, 19.248], [5.046, 2.486, 19.638], [5.587, 1.027, 15.244], [3.249, 1.015, 21.345], [3.252, 8.988, 21.544], [8.542, 3.636, 17.822], [1.683, -0.156, 19.638], [3.019, 0.533, 14.374], [1.501, 10.102, 21.831], [6.754, 1.012, 21.345], [6.907, 6.375, 19.232], [3.249, 6.266, 21.347], [10.145, 9.934, 17.92], [5.003, 4.85, 21.826], [8.226, 3.582, 15.594], [5.004, 6.217, 23.3], [8.564, 7.596, 19.622], [10.252, 8.986, 21.539], [5.004, 3.41, 23.353], [4.757, 8.646, 15.683], [6.754, 8.984, 21.538], [6.709, 1.249, 19.3], [3.619, 2.973, 13.901], [8.468, 5.031, 19.577], [1.502, 0.969, 23.305], [9.577, 1.971, 17.3], [1.65, 3.826, 17.87], [3.252, 2.264, 22.931], [1.289, 7.472, 18.962], [8.501, 8.66, 23.355], [1.5, 8.662, 23.356], [6.695, -0.092, 17.701], [3.813, 8.098, 18.378], [3.066, 6.461, 19.266], [3.251, 7.514, 22.932], [5.003, 8.659, 23.354], [1.503, 3.412, 23.358], [4.009, 5.726, 14.755], [8.503, 0.969, 23.304], [3.284, 5.09, 17.852], [5.002, 0.968, 23.3], [3.253, 3.736, 21.542], [10.252, 1.015, 21.348], [6.753, 7.512, 22.928], [10.252, 7.513, 22.928], [1.695, 9.137, 17.622], [3.335, 7.405, 14.816], [9.177, 7.247, 17.278], [9.939, 6.674, 12.51], [10.319, 4.749, 17.736], [4.973, 10.068, 13.774], [6.763, 5.11, 17.574], [5.013, 9.172, 17.467], [8.25, 9.233, 15.993], [6.745, 2.532, 17.7], [7.74, 1.148, 15.933], [6.515, 4.984, 15.303], [4.984, -0.122, 19.676], [3.461, 2.515, 17.763], [1.005, 2.422, 13.748], [7.631, 6.773, 15.059], [2.54, 1.693, 12.997], [5.007, 3.603, 16.1], [9.735, 3.017, 14.067], [10.607, 4.924, 14.489], [10.139, 7.642, 14.889], [8.38, -0.139, 19.72]]}, "notes_on_the_results": {"known_limit": "Where our DFT code holds a lanthanide's 4f shell in the core, it uses pslibrary's PAW files with an added f projector. That projector was set by agreement with VASP, so a repeat in VASP isn't wholly independent. "}, "run_times": ["melt and quench of 2 cells with the learned potential PET-MAD, 64 runs (166 atoms): 2,041 to 7,983 s each on 4 vCPUs (AMD EPYC, Intel Xeon).", "r²SCAN relaxation in our DFT code, 128 runs (166 atoms): 125 to 1,268 s each on 16 vCPUs (AMD EPYC, Intel Xeon).", "HSE06 single point in our DFT code, 4 runs (166 atoms): 578 to 921 s each on 16 vCPUs (AMD EPYC, Intel Xeon)."]}